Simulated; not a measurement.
{"formula": "HfP2O7", "space_group": "Pa-3", "property": "large polarons", "method": {"name": "r²SCAN, by Fröhlich's model and Feynman's solution of it, from the band masses, the Born charges and the vibrations at Γ", "program": "dft", "known_error": "In our tests on six simple semiconductors and halides, the electrons' coupling lay within 20% of the value that follows from measurements in five (listed by Devreese, arXiv:cond-mat/0004497) and was half of it in CuCl (whose measured phonon we took from memory), and holes, edges of d or f bands and compounds of Pb, Bi or Po weren't tested."}, "notes": ["The values leave out spin–orbit coupling.", "The remaining notes are on the crystal's structure and ground state.", "The gap in r²SCAN is typically 20 to 30% too narrow, by our tests."], "caution": "Some of these results are doubtful; see the notes after them.", "structure": {"cell": {"a": 8.427}, "sites": [["Hf", "4a", 0, 0, 0], ["P", "8c", 0.3922, 0.3922, 0.3922], ["O", "4b", 0.5, 0.5, 0.5], ["O", "24d", 0.0572, 0.7228, 0.4205]], "relaxed_in": "r²SCAN", "starting_structure": "a calculated one from the Materials Cloud three-dimensional crystals database, as copied in the data set Massive Atomic Diversity"}, "values": {"electron_frohlich_coupling": null, "electron_polaron_binding_meV": null, "electron_polaron_mass_m_e": null, "hole_frohlich_coupling": null, "hole_polaron_binding_meV": null, "hole_polaron_mass_m_e": null, "mean_longitudinal_polar_phonon_meV": null}, "ground_state": {"method": "r²SCAN", "program": "dft", "energy_above_hull_meV_per_atom": 18, "magnetic_order": "none"}, "notes_on_the_results": {"notes": ["A vibration at Γ is imaginary, at 43i cm⁻¹, so the crystal would distort. That vibration's kinetic energy is 77% O and 20% Hf. The model can't be solved with that vibration. ε∞, which doesn't depend on the vibrations, is 2.66.", "The remaining notes are on the crystal's structure and ground state.", "The crystal lies 18 meV per atom above another structure of this formula, one from the Materials Project in space group P2_1/c."]}, "run_times": {"this_property": ["r²SCAN DFPT Γ-point phonons, permittivity and Born charges with their ground state (40 atoms, 3×3×3 k-mesh, further k-points of its own for the field's response): 88 s on 16 vCPUs (AMD EPYC).", "r²SCAN single point with band energies, 2 runs (40 atoms, 3×3×3 k-mesh): 23 s (bands at 56 k-points) and 50 s (bands at 197 k-points) on 16 vCPUs (AMD EPYC).", "r²SCAN single point with band energies (40 atoms, 3×3×3 k-mesh, bands at 1 k-point): 21 s on 4 vCPUs (AMD EPYC).", "Together these used 44 vCPU-minutes."]}}